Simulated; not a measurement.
{"material": "amorphous C₅₄H₂₆Si₂₀ at 1.998 g/cm³", "nominal_atomic_percent": {"C": 54.0, "H": 26.0, "Si": 20.0}, "how_its_cells_were_made": "Learned potentials (NEPs) cooled 6 melts of about 123 atoms (starting temperature 3700 to 4000 K) at 8 to 35 K/ps, at the stated density. Of several coolings of each, the amorphous one of lowest energy was annealed by the learned potential PET-MAD. The amorphous ones were 5 from NEP89 and 1 from the NEP fitted to PBEsol. VASP, in r²SCAN+rVV10 without spin, then relaxed each glass's atoms at 0 K. Springs hindered gas molecules from forming while it was hot. The density is an input. So fast a quench leaves far more dangling bonds than a real film has, and the composition may really crystallise or unmix.", "cell": "Number 2 of 6. One cell's values scatter about the glass's.", "atoms_in_the_cell": {"C": 66, "H": 32, "Si": 24}, "structure": {"method": "A learned potential's quench, last relaxed in r²SCAN+rVV10 by our DFT code.", "cubic_cell_side_angstrom": 10.76, "positions_angstrom": {"C": [[5.55, 9.35, 5.9], [5.19, 10.4, 6.69], [8.57, 0.73, 4.02], [7.1, 7.98, 3.51], [6.35, 8.27, 6.43], [5.1, 9.23, 4.53], [3.18, 9.7, 2.15], [7.32, 3.63, 6.72], [4.32, 0.64, 6.15], [8.59, 4.23, 1.51], [7.54, 8.45, 7.06], [0.7, 0.73, 8.28], [4.21, 2.41, 2.77], [7.7, 9.27, 3.07], [4.92, 5.45, 9.98], [4.9, 0.56, 8.91], [8.38, 9.55, 1.89], [0.52, 3.24, 9.15], [8.25, 1.79, 4.83], [4.24, 2.11, 4.2], [3.57, 7.18, 1.47], [8.08, 9.7, 7.57], [8.51, 3.16, 4.54], [5.62, 7.9, 3.93], [4.68, 1.18, 1.92], [9.05, 2.22, 9.97], [1.32, 1.97, 8.95], [3.46, 0.84, 8.44], [7.12, 10.55, 8.21], [4.14, 10.61, 2.59], [0.83, 8.39, 1.48], [9.0, 1.05, 9.14], [1.97, 6.35, 9.75], [0.31, 4.58, 3.76], [4.63, 10.4, 3.93], [5.71, 10.65, 8.0], [1.78, 8.65, 7.41], [7.63, 0.67, 9.14], [2.71, 4.17, 0.59], [7.59, 3.21, 1.0], [7.77, 2.32, 10.75], [5.04, 4.15, 9.66], [9.44, 0.86, 2.91], [9.23, 10.73, 1.89], [9.47, 7.12, 3.57], [2.24, 9.35, 10.21], [10.12, 7.94, 9.58], [1.81, 4.22, 3.61], [4.43, 0.87, 4.73], [8.53, 8.62, 0.75], [2.68, 1.96, 9.14], [5.45, 1.07, 10.13], [1.77, 7.23, 4.3], [7.98, 10.16, 4.26], [3.47, 1.25, 7.0], [1.05, 10.16, 4.79], [9.46, 9.96, 7.69], [9.96, 0.37, 8.38], [7.89, 4.07, 5.38], [9.38, 8.86, 10.48], [10.46, 1.93, 2.88], [6.84, 1.36, 10.12], [9.95, 3.21, 9.88], [5.75, 6.56, 9.44], [4.41, 1.39, 0.42], [7.99, 6.96, 3.79]], "H": [[2.76, 1.98, 6.66], [0.51, 1.85, 0.26], [5.83, 3.83, 8.98], [5.13, 7.32, 8.94], [7.12, 10.26, 4.92], [7.6, 1.57, 5.67], [8.08, 3.09, 7.3], [8.08, 7.64, 0.87], [6.29, 7.09, 10.23], [8.7, 9.58, 4.88], [7.02, 4.5, 7.32], [8.11, 7.55, 7.29], [0.38, 3.64, 8.13], [8.03, 5.08, 1.93], [4.14, 2.93, 4.91], [9.75, 9.88, 10.41], [10.61, 8.33, 1.92], [9.76, 0.18, 0.96], [5.7, 5.66, 2.42], [0.85, 0.9, 7.2], [0.31, 10.64, 5.43], [5.11, 9.2, 0.04], [0.59, 10.0, 3.81], [5.76, 1.11, 2.08], [6.5, 6.22, 8.72], [6.63, 3.22, 1.5], [4.95, 3.22, 2.57], [9.74, 6.78, 2.56], [6.44, 2.99, 6.62], [9.71, 8.19, 3.59], [1.88, 0.11, 4.67], [3.56, 0.74, 0.17]], "Si": [[9.22, 6.28, 9.06], [2.94, 5.64, 4.41], [1.21, 4.66, 10.31], [1.05, 7.85, 10.43], [9.72, 4.75, 0.07], [10.63, 6.2, 7.03], [5.53, 6.76, 5.72], [3.72, 3.0, 10.31], [10.59, 8.44, 7.75], [0.04, 6.23, 4.59], [2.53, 3.25, 2.2], [2.11, 6.7, 7.85], [3.38, 5.85, 0.17], [3.79, 5.46, 6.6], [0.77, 2.91, 4.72], [1.64, 8.58, 5.57], [1.59, 10.1, 1.1], [3.75, 8.83, 0.5], [7.35, 5.7, 4.94], [2.13, 10.15, 8.55], [0.99, 1.61, 1.62], [2.25, 8.0, 2.58], [4.65, 6.61, 2.9], [9.65, 3.58, 3.04]]}}, "density": {"method": "It's an input.", "g_per_cm3": 2.0}, "pressure": {"method": "The static pressure at that density, in r²SCAN+rVV10 by our DFT code.", "known_error": "It was within 1.5 GPa of VASP's in 19 films. It depends on the quench, and isn't a prediction of a deposited film's stress.", "gpa": -1.5}, "thermal_conductivity": {"method": "Calculated by the harmonic theory of Allen and Feldman, in r²SCAN+rVV10 without spin, by our plane-wave PAW DFT code. That relaxed the cell's atoms again at its volume, to 0.003 eV/Å, and found its force constants by perturbation theory, at 500 eV and the k-point (¼, ¼, ¼). They were interpolated to 4×4×4 wavevectors. The long-ranged forces of the Born charges are left out in this cell, where the filled and empty levels at that k-point, which may be a defect's, lie within 0.5 eV, and the levels there are smeared by 0.05 eV. A mode's diffusivity sums its couplings to the others by the heat flux, and we gave that sum's delta function a Gaussian's standard deviation of 2 meV, which is four spacings of the lower half of the modes. The modes have Bose–Einstein statistics, and the structure is frozen at every temperature. Anharmonicity, the long free paths of sound waves, any electrons' heat and a film's interfaces are left out.", "known_error": "It failed its check, and can read far too low. For 17 films of silicon nitride, silicon and carbon at room temperature, it gave a median 0.7 of the measured value, and 0.4 to 1.0 for eight in ten. It told them apart no better than one constant does. Hydrogenated silicon came out at a third of the measured value, and a bulk diamond-like carbon at under a tenth. Three carbon films read 0.8 to 1.5 at room temperature, and 0.4 to 0.9 at 100 K.", "at_300_k_w_per_m_k": 0.804, "along_x_y_and_z_at_300_k_w_per_m_k": [0.771, 0.857, 0.784], "by_temperature_w_per_m_k": {"100 K": 0.338, "150 K": 0.506, "200 K": 0.635, "250 K": 0.731, "300 K": 0.804, "400 K": 0.902, "500 K": 0.962, "600 K": 1.0}}, "run_times": ["r²SCAN+rVV10 relaxation, perturbation theory and Allen–Feldman sums in our DFT code (122 atoms): 603 s on 16 vCPUs (AMD EPYC)."]}